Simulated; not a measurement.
{"formula": "Ta2Fe7", "space_group": "Fmmm", "property": "magnetic ground state among collinear orders", "method": {"name": "r²SCAN", "program": "dft", "known_error": "On metals of V to Ni other than oxides and halides in our tests, it told rightly whether a magnet has a net moment or is an antiferromagnet in 82 of 96, made strong magnets' net moments 14% too large on average, and gave moments to 13 of 22 that have no magnetic order. Its competing phases and elements may have used any of our builds. Put on one zero, their energies agreed within 0.13 meV per atom in nine of ten, but about one magnetic run in fifty ended in another state."}, "notes": ["The moments are spins alone, and a site's is that within a sphere whose radius is about 0.4 of its atom's shortest bond.", "A label such as Fe1 counts that element's sites, in the structure's order.", "The values with spin–orbit coupling rest on a further run, with no atom moved and the spins started along c. All the others leave it out.", "Moments that are too large can reverse the polarisation's sign, as they do in iron.", "r²SCAN puts the magnetic metals Cr, Fe and Co too low in energy beside many of their compounds, so one that has been made can seem unstable, most of all where that element is among its competing phases.", "In our tests r²SCAN made most magnetic metals' net moments too large, a few by over half. A weak moment can be several times too large, and even a large one may not be real."], "caution": "Some of these results are doubtful; see the notes after them.", "structure": {"cell": {"a": 4.66, "b": 8.252, "c": 12.07}, "sites": [["Ta", "8i", 0, 0, 0.3714], ["Fe", "4a", 0, 0, 0], ["Fe", "8e", 0.25, 0.25, 0], ["Fe", "16m", 0, 0.1627, 0.1747]], "relaxed_in": "r²SCAN", "starting_structure": "a calculated one, made by putting other elements into a structure from the Materials Project or the Crystallography Open Database and relaxing it with the learned potential PET-OMat"}, "values": {"magnetic_order": "ferrimagnetic", "kind_of_order_is_decided_in_this_method": true, "net_moment_μB_per_formula_unit": 15.1, "magnetisation_T": 1.52, "site_moments_μB": {"Ta": -0.53, "Fe1": 2.25, "Fe2": 2.4, "Fe3": 2.58}, "spin_polarisation_at_fermi_level_percent": -11, "with_spin_orbit": {"sizes_of_spin_moments_μB": {"Ta": 0.52, "Fe": {"from": 2.25, "to": 2.58}}, "net_spin_moment_μB_per_formula_unit": 15.13}, "without_it_on_the_same_k_points": {"sizes_of_spin_moments_μB": {"Ta": 0.53, "Fe": {"from": 2.25, "to": 2.59}}, "net_spin_moment_μB_per_formula_unit": 15.14}, "list_of_orders": [{"order": "parallel spins on Fe1, Fe2 and Fe3 with Ta opposed", "energy_meV_per_magnetic_atom": 0}, {"order": "spins opposed in all of the Fe3–Fe3 pairs at 2.32 Å, none of the Fe2–Fe2 pairs at 2.33 Å, none of the Fe1–Fe2 pairs at 2.37 Å, none of the Fe1–Fe3 pairs at 2.50 Å and none of the Fe2–Fe3 pairs at 2.51 Å", "energy_meV_per_magnetic_atom": 75}, {"order": "spins opposed in none of the Fe3–Fe3 pairs at 2.32 Å, none of the Fe2–Fe2 pairs at 2.33 Å, none of the Fe1–Fe2 pairs at 2.37 Å, all of the Fe1–Fe3 pairs at 2.50 Å and all of the Fe2–Fe3 pairs at 2.51 Å", "energy_meV_per_magnetic_atom": 159}]}, "ground_state": {"method": "r²SCAN", "program": "dft", "energy_above_hull_meV_per_atom": 23}, "notes_on_the_results": {"notes": ["By their coarse meshes of k-points, the list's energies can be several meV off.", "The polarisation is averaged over about 0.1 eV, and is negative since it favours the minority spin.", "The crystal's relaxation began in space group C2/m with 9 atoms in the primitive cell, and ended within 0.03 Å of the higher symmetry of space group Fmmm.", "This is the lowest state found from 22 collinear starts. The list's distances and energies, per Fe, are from rougher runs with fewer k-points, on the structure relaxed from parallel spins. With the two compared states relaxed and with the full k-points, the best other state whose large spins aren't parallel lies 60 meV per Fe higher. The list leaves out further states, from +225 up."]}}